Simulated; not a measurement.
{"material": "amorphous Al₇₈Si₂₂ oxide", "family": "silicate glasses and oxynitrides", "design": {"base": "Al", "second": "Si", "second_percent": 22, "third": null, "third_percent": 0, "fourth": null, "fourth_percent": 0, "nitrogen": 0}, "nominal_atomic_percent": {"Al": 29.89, "O": 61.69, "Si": 8.43}, "method": "One cell of this glass, which learned potentials quenched from the melt and DFT then relaxed. One cell's values scatter about the glass's. Springs kept the hot anions from pairing. So fast a quench leaves more disorder than a real glass has, and the composition may really crystallise or unmix. VASP then calculated the cells in r²SCAN+rVV10 at one k-point, without spin. A learned potential proposes how the ions follow a strain or a field, and directions in which it slides are pinned. That can leave one cell's modulus a fifth too high. The moduli are Voigt's averages, an upper bound. Neighbours are counted within 1.32 times the cation's usual distance to its three nearest anions, and their means are over the cations. The mean bond length averages each kind of bond's median. The formation energy is from the elements' crystals and molecules, with no correction. The electrons' responses are plain r²SCAN's. The spectrum is of independent electrons on a finer mesh, with the empty bands raised by HSE06's shift. Tauc's line is fitted where α is 30,000 to 200,000 per cm, and no gap is given where it ends well below the cells' lowest transitions. The index is at 633 nm, from ε∞ in a finite field, with that spectrum's dispersion.", "check_against_measurements": {"summary": "Against measurements on dense films and bulk glasses of oxides and oxynitrides, this method's mean error, and its root-mean-square error in a change, were: density 1% low and 5% (45 cases); Young's modulus 18% low and 21% (29 cases); index 1% high and 3% (34 cases); dielectric constant κ 3% low and 37% (76 cases); Tauc gap 13% low and 23% (31 cases, and 1 with no value). Over amorphous materials of all sorts, they were 1% high and 2% for 50 bond lengths, and 1% high and 13% for 53 coordination numbers. No formation energy or thermal conductivity was compared.", "properties": {"density": {"bar": "met", "least_change_taken_as_resolved": "12%"}, "Young's modulus": {"bar": "missed, with an error in a change of 21% (23% among films), against a bar of 11% and 64% for predicting no change", "least_change_taken_as_resolved": "26%"}, "refractive index": {"bar": "missed, with an error in a change of 4.1% among films, against a bar of 3.5% and 19% for predicting no change", "least_change_taken_as_resolved": "7%"}, "dielectric constant κ": {"bar": "missed, with an error in a change of 37% (45% among films), against a bar of 15% and 90% for predicting no change", "least_change_taken_as_resolved": "45%"}, "Tauc gap": {"bar": "missed, with an error in a change of 23%, against a bar of 9% and 39% for predicting no change", "least_change_taken_as_resolved": "26%"}, "mean bond length": {"bar": "missed, with an error in a change of 2.7% among films, against a bar of 2% and 22% for predicting no change", "least_change_taken_as_resolved": "4%"}, "mean coordination number": {"bar": "missed, with an error in a change of 13% (15% among films), against a bar of 10% and 69% for predicting no change", "least_change_taken_as_resolved": "17%"}}}, "atoms_in_the_cell": {"Al": 30, "O": 61, "Si": 8}, "density_g_per_cm3": 3.016, "youngs_modulus_gpa": 111.129, "mean_coordination": 4.368, "mean_bond_length_angstrom": 1.771, "formation_energy_ev_per_atom": -3.15, "static_dielectric_constant": 7.47, "refractive_index": 1.642, "tauc_gap_ev": 5.837, "bulk_modulus_gpa": 98.05, "shear_modulus_gpa": 42.38, "electronic_dielectric_constant": 2.66, "hse06_gap_between_levels_at_gamma_ev": 5.564, "failures": [], "structure_from_the_learned_potential": {"cubic_cell_side_angstrom": 10.34, "positions_angstrom": {"Al": [[4.906, 7.242, 6.496], [5.724, 2.633, 6.332], [5.356, 4.236, 9.872], [9.702, 5.139, 5.857], [2.34, 3.281, 9.719], [5.413, 8.816, 2.224], [0.627, 9.998, 0.997], [8.232, 8.24, 2.525], [8.934, 6.773, 10.209], [3.951, 0.67, 4.318], [1.763, 5.195, 3.54], [7.765, 7.92, 7.869], [7.867, 4.805, 7.907], [0.379, 8.078, 3.459], [6.559, 2.119, 3.889], [9.385, 3.806, 0.505], [3.215, 6.105, 9.025], [9.815, 2.757, 3.637], [6.521, 8.893, 5.075], [0.004, 8.453, 6.544], [4.201, 6.39, 1.721], [4.289, 3.675, 2.249], [8.785, 5.228, 2.754], [0.008, 3.01, 8.289], [0.082, 10.153, 8.596], [3.255, 8.093, 4.421], [1.367, 0.184, 5.551], [5.18, 8.269, 9.448], [5.37, 1.031, 1.419], [7.773, 9.689, 10.267]], "O": [[9.54, 4.227, 7.344], [2.622, 1.362, 6.04], [9.301, 7.015, 3.209], [2.855, 3.048, 1.139], [5.888, 2.527, 10.052], [0.308, 7.02, 10.061], [4.121, 7.712, 2.924], [8.204, 8.063, 0.813], [0.043, 1.209, 4.668], [4.546, 7.035, 8.309], [9.299, 9.666, 2.842], [7.937, 9.903, 5.223], [5.706, 2.523, 2.398], [6.336, 4.928, 8.686], [7.543, 0.714, 9.198], [0.201, 6.745, 6.246], [10.175, 1.372, 7.956], [7.877, 5.438, 6.096], [0.934, 5.69, 1.986], [1.644, 10.08, 9.82], [4.14, 9.55, 8.9], [6.693, 7.867, 6.528], [8.242, 1.616, 3.786], [0.04, 9.13, 4.913], [6.734, 8.355, 3.374], [4.239, 3.146, 6.962], [1.74, 7.106, 3.961], [5.357, 5.872, 5.479], [1.17, 3.336, 3.196], [5.475, 1.315, 5.131], [9.094, 3.37, 2.133], [6.995, 2.662, 7.496], [1.914, 5.982, 7.943], [4.774, 8.727, 5.334], [1.734, 3.324, 7.824], [9.231, 8.88, 7.786], [1.186, 9.599, 7.11], [3.078, 7.13, 6.003], [3.073, 1.691, 8.844], [2.579, 9.802, 4.412], [8.423, 6.43, 8.56], [8.72, 5.401, 0.906], [3.635, 4.441, 9.395], [1.527, 4.908, 5.377], [6.438, 3.556, 4.969], [0.574, 3.465, 10.002], [5.089, 4.892, 1.16], [6.834, 8.627, 9.121], [3.825, 0.619, 0.726], [1.064, 8.401, 1.768], [2.811, 6.657, 0.411], [5.167, 7.705, 0.777], [6.522, 10.059, 1.16], [7.159, 5.464, 3.432], [1.126, 1.043, 1.942], [4.946, 0.032, 2.973], [3.357, 2.1, 3.352], [9.502, 4.413, 4.291], [8.435, 3.263, 9.443], [9.594, 10.016, 10.256], [3.455, 5.068, 2.969]], "Si": [[1.821, 6.16, 6.37], [2.898, 2.362, 7.261], [1.265, 6.9, 0.974], [7.184, 2.214, 9.058], [3.207, 0.231, 9.652], [9.081, 0.184, 4.278], [6.696, 5.211, 4.943], [2.066, 2.253, 2.373]]}}, "structure_relaxed_by_dft": {"cubic_cell_side_angstrom": 10.344, "positions_angstrom": {"Al": [[4.918, 7.268, 6.525], [5.769, 2.543, 6.479], [5.294, 4.278, 9.61], [9.712, 5.157, 5.814], [2.294, 3.305, 9.676], [5.441, 8.767, 2.271], [0.655, 9.96, 0.962], [8.236, 8.222, 2.61], [8.903, 6.805, 10.297], [3.933, 0.644, 4.375], [1.856, 5.146, 3.508], [7.742, 8.049, 7.932], [7.921, 4.918, 7.928], [0.446, 7.973, 3.474], [6.534, 2.222, 3.959], [9.319, 3.797, 0.454], [3.184, 6.191, 9.01], [9.855, 2.751, 3.597], [6.519, 8.921, 5.117], [10.34, 8.438, 6.478], [4.229, 6.41, 1.648], [4.372, 3.728, 2.018], [8.782, 5.18, 2.763], [10.33, 3.007, 8.23], [0.115, 10.107, 8.57], [3.302, 8.069, 4.416], [1.353, 0.134, 5.484], [5.234, 8.379, 9.465], [5.315, 0.948, 1.59], [7.834, 9.762, 0.117]], "O": [[9.535, 4.259, 7.309], [2.605, 1.321, 6.008], [9.319, 6.981, 3.237], [2.863, 3.047, 1.081], [5.763, 2.626, 9.989], [0.272, 6.97, 10.072], [4.155, 7.66, 2.92], [8.145, 8.058, 0.897], [0.029, 1.187, 4.62], [4.598, 7.075, 8.364], [9.199, 9.721, 2.806], [7.956, 9.911, 5.231], [5.686, 2.534, 2.419], [6.237, 4.687, 8.227], [7.848, 1.108, 10.042], [0.229, 6.73, 6.183], [10.119, 1.351, 8.035], [7.941, 5.569, 6.083], [0.969, 5.674, 1.992], [1.686, 10.045, 9.804], [4.175, 9.617, 8.865], [6.667, 7.936, 6.606], [8.209, 1.678, 3.803], [0.081, 9.085, 4.843], [6.738, 8.292, 3.453], [4.234, 3.094, 6.97], [1.822, 7.036, 3.956], [5.38, 5.922, 5.48], [1.212, 3.323, 3.167], [5.453, 1.353, 5.133], [9.124, 3.347, 2.096], [6.906, 1.982, 7.633], [1.892, 6.036, 7.921], [4.775, 8.746, 5.354], [1.696, 3.308, 7.753], [9.252, 8.864, 7.735], [1.168, 9.598, 7.069], [3.112, 7.136, 6.019], [3.012, 1.705, 8.843], [2.584, 9.747, 4.403], [8.229, 6.515, 8.696], [8.704, 5.401, 0.94], [3.551, 4.498, 9.311], [1.602, 4.88, 5.348], [6.532, 3.553, 5.18], [0.513, 3.474, 9.945], [5.126, 4.965, 0.933], [6.876, 8.921, 9.145], [3.834, 0.619, 0.738], [1.053, 8.374, 1.781], [2.802, 6.705, 0.388], [5.182, 7.737, 0.754], [6.464, 9.998, 1.264], [7.152, 5.344, 3.457], [1.091, 1.054, 1.856], [4.921, 10.296, 3.058], [3.322, 1.963, 3.317], [9.531, 4.385, 4.279], [8.301, 3.505, 9.333], [9.662, 9.791, 10.198], [3.533, 5.043, 2.847]], "Si": [[1.853, 6.15, 6.333], [2.875, 2.337, 7.229], [1.257, 6.88, 0.968], [7.156, 2.23, 9.204], [3.226, 0.26, 9.654], [9.017, 0.235, 4.223], [6.718, 5.214, 5.004], [2.086, 2.221, 2.329]]}}, "run_times": ["melt and quench on the learned potential PET-MAD-S 1.6, 6 runs (99 to 102 atoms): 2,827 to 8,168 s each on 4 vCPUs (AMD EPYC, Intel Xeon).", "r²SCAN+rVV10 relaxation in VASP, 6 runs (99 to 102 atoms): 148 to 324 s each on 16 vCPUs (AMD EPYC, Intel Xeon).", "r²SCAN response to a field in VASP, 4 runs (99 to 102 atoms): 338 to 561 s each on 16 vCPUs (Intel Xeon).", "r²SCAN+rVV10 force constants in VASP, 4 runs (99 to 102 atoms): 400 to 535 s each on 16 vCPUs (AMD EPYC, Intel Xeon).", "r²SCAN+rVV10 elastic constants in VASP, with no result: 936 s on 16 vCPUs (AMD EPYC).", "HSE06 levels in VASP, 4 runs (99 to 102 atoms): 76 to 144 s each on 16 vCPUs (AMD EPYC, Intel Xeon).", "r²SCAN optical spectrum in VASP, 4 runs (99 to 102 atoms): 220 to 470 s each on 16 vCPUs (AMD EPYC, Intel Xeon).", "r²SCAN+rVV10 elastic constants in VASP, 5 runs (99 to 102 atoms): 489 to 933 s each on 16 vCPUs (AMD EPYC, Intel Xeon)."]}